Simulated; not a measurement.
{"material": "amorphous In₅₁Sn₄₉ oxide", "nominal_atomic_percent": {"In": 18.58, "O": 63.57, "Sn": 17.85}, "how_its_cells_were_made": "The learned potential PET-MAD-S 1.6 cooled 6 melts of about 97 atoms (starting temperature 3300 to 4000 K) at 74 to 87 K/ps, with its pressure corrected to DFT's, to 45% of their starting temperature, and then to 300 K in a few ps. VASP, in r²SCAN+rVV10 without spin, then relaxed each glass's atoms and volume at 0 K. Springs kept the hot anions from pairing. So fast a quench leaves more disorder than a real glass has, and the composition may really crystallise or unmix.", "cell": "Number 3 of 6. One cell's values scatter about the glass's.", "atoms_in_the_cell": {"In": 18, "O": 61, "Sn": 17}, "structure": {"method": "A learned potential's quench, last relaxed in r²SCAN+rVV10 by our DFT code.", "cubic_cell_side_angstrom": 10.729, "positions_angstrom": {"In": [[2.96, 5.16, 0.28], [4.44, 4.61, 3.54], [6.29, 10.03, 0.13], [10.08, 6.19, 6.38], [7.56, 5.04, 8.76], [5.32, 7.2, 9.63], [0.95, 10.44, 8.49], [8.04, 1.88, 9.07], [10.5, 2.77, 6.78], [5.6, 10.36, 7.84], [9.07, 4.0, 1.21], [4.45, 7.86, 2.41], [6.05, 4.33, 0.9], [2.63, 4.83, 7.74], [10.58, 6.88, 9.8], [8.08, 0.59, 5.64], [8.22, 8.62, 7.74], [8.16, 4.56, 4.4]], "O": [[10.42, 10.51, 1.9], [4.45, 0.91, 3.76], [1.97, 3.94, 9.56], [1.38, 8.71, 6.5], [5.5, 0.6, 1.52], [9.99, 2.84, 8.85], [4.3, 6.56, 4.29], [1.55, 3.73, 6.39], [7.95, 8.72, 0.54], [4.53, 3.88, 10.36], [0.98, 6.41, 8.03], [3.37, 6.67, 6.57], [0.86, 6.27, 4.87], [4.21, 3.41, 7.74], [9.19, 9.08, 5.86], [10.45, 0.63, 7.02], [9.21, 4.29, 6.25], [2.9, 9.68, 1.77], [1.03, 9.07, 4.07], [2.81, 1.83, 0.4], [0.01, 2.77, 1.15], [9.26, 7.82, 2.87], [8.29, 6.54, 5.19], [6.72, 6.09, 10.59], [1.8, 1.45, 3.0], [9.88, 9.01, 8.97], [7.1, 2.4, 4.91], [2.32, 4.26, 3.28], [9.24, 5.93, 0.32], [3.79, 8.94, 4.34], [8.39, 2.18, 2.49], [3.98, 3.22, 5.05], [3.39, 6.44, 9.26], [4.43, 5.74, 1.68], [2.11, 9.06, 9.43], [1.07, 5.64, 0.86], [0.12, 8.34, 0.55], [8.03, 0.48, 10.55], [2.05, 0.73, 5.59], [7.45, 5.1, 2.35], [5.49, 3.1, 2.51], [8.93, 6.57, 8.18], [9.88, 4.7, 3.06], [7.1, 10.39, 4.04], [9.7, 0.38, 4.35], [2.14, 7.25, 2.74], [6.47, 8.85, 8.93], [6.54, 8.4, 5.98], [6.54, 7.73, 2.89], [0.07, 2.66, 4.55], [3.9, 9.41, 7.12], [5.21, 0.99, 6.34], [5.95, 6.15, 7.85], [0.11, 0.52, 10.16], [7.04, 3.2, 7.74], [6.07, 4.81, 5.29], [2.11, 1.5, 8.61], [7.68, 3.55, 10.39], [5.3, 0.9, 9.45], [7.68, 0.2, 7.6], [4.94, 8.48, 0.49]], "Sn": [[7.92, 8.37, 4.3], [5.6, 3.03, 6.31], [0.87, 5.58, 2.87], [1.07, 9.0, 2.11], [2.07, 2.71, 4.66], [10.37, 1.59, 2.84], [3.84, 10.61, 5.38], [5.53, 6.67, 5.97], [6.5, 1.43, 3.09], [2.37, 7.6, 4.84], [0.28, 10.18, 5.5], [3.47, 0.83, 1.99], [0.86, 2.35, 10.11], [7.95, 6.98, 1.52], [2.57, 7.9, 7.99], [9.54, 9.89, 0.13], [3.85, 2.26, 9.4]]}}, "density": {"method": "The volume that VASP's r²SCAN+rVV10 gave after the learned potential's quench.", "known_error": "It was 4% from the measured density (root mean square) in 45 oxide glasses and dense films.", "g_per_cm3": 6.8}, "thermal_conductivity": {"method": "Calculated by the harmonic theory of Allen and Feldman, in r²SCAN+rVV10 without spin, by our plane-wave PAW DFT code. That relaxed the cell's atoms again at its volume, to 0.003 eV/Å, and found its force constants by perturbation theory, at 500 eV and Γ. They were interpolated to 4×4×4 wavevectors, with the long-ranged forces of the Born charges. A mode's diffusivity sums its couplings to the others by the heat flux, and we gave that sum's delta function a Gaussian's standard deviation of 1.1 meV, which is four spacings of the lower half of the modes. The modes have Bose–Einstein statistics, and the structure is frozen at every temperature. Anharmonicity, the long free paths of sound waves, any electrons' heat and a film's interfaces are left out.", "known_error": "It usually reads low, and it failed its check on films. For about 55 bulk oxide glasses at room temperature, it gave a median 0.8 of the measured value, and 0.65 to 1.1 for eight in ten. About a quarter of those were measured as diffusivities, which we multiplied by our own heat capacities. For 19 oxide and nitride films the median was 0.8 too, but that range was 0.5 to 1.6, and it predicted the changes between one laboratory's films no better than assuming none. In–Zn and In–Ga–Zn oxides read 0.45 to 0.75, and no oxide of Hf or Zr could be checked. Other temperatures are nearly unchecked, and the cold values can be much lower still, as Si₃N₄'s was at 100 K.", "at_300_k_w_per_m_k": 0.821, "along_x_y_and_z_at_300_k_w_per_m_k": [0.768, 0.835, 0.859], "by_temperature_w_per_m_k": {"100 K": 0.457, "150 K": 0.603, "200 K": 0.703, "250 K": 0.773, "300 K": 0.821, "400 K": 0.879, "500 K": 0.911, "600 K": 0.929}}, "dielectric_response": {"method": "Perturbation theory in r²SCAN+rVV10 by our DFT code, on a shifted 2×2×2 mesh, with the ions' part from the harmonic modes at Γ. One soft mode can dominate that part in a cell.", "known_error": "These weren't themselves checked against measurements. In 356 oxide cells both constants were a median 2% above those of a method in VASP, whose static constant erred by about 25% against measured oxides. That one was 1.6 to 1.8 times too high for five of nine films with much La or Zr, and only 0.4 to 0.6 of the four highest measured constants, those of Nb₂O₅, SrTa₂O₆, LaLuO₃ and a bismuth borate.", "electronic_dielectric_constant": 4.5, "static_dielectric_constant": 16.8, "mean_born_charges_e": {"In": 3.35, "O": -2.13, "Sn": 4.1}}, "run_times": ["r²SCAN+rVV10 relaxation, perturbation theory with a field and Allen–Feldman sums in our DFT code (96 atoms): 593 s on 16 vCPUs (AMD EPYC)."]}